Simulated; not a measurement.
{"formula": "Ag2Al2Te3Se", "space_group": "C2", "property": "point defect", "of": {"defect": "Mg on Al's site"}, "method": {"name": "HSE06 supercell at one k-point, with the atoms held where r²SCAN+rVV10 left them after a search in PBEsol, and corrected for its size", "program": "VASP 6.6.1, with our DFT code for the band gap and the permittivities, and pydefect 0.10.1 for the correction", "known_error": "Only two deep acceptors' levels were checked, which were 0.06 and 0.13 eV deeper than measured."}, "notes": ["Charges from +1 to −1 were calculated, in a supercell of 48 atoms whose images lie 11.6 Å apart. There, at one mean-value k-point, away from Γ, VASP relaxed eight defect structures with PBEsol, and then, with r²SCAN+rVV10, the best at each charge that the defect held. A relaxation stops, often at its first step in the second functional, once it is predicted to gain under 4 meV more in the first or 8 meV in the second, and that gain is counted. One that runs out of steps may have up to 50 meV left. The size correction (after Kumagai and Oba) uses a static permittivity of 9.1 to 9.4 by axis.", "Only the nearest neighbours are listed, so longer bonds may be left out.", "The remaining notes are on the crystal's structure and ground state.", "r²SCAN+rVV10 puts Cu's and Ag's filled d levels too high, so such a compound's gap is typically 0.6 to 1.1 eV too narrow, and can close.", "With spin–orbit coupling a gap in r²SCAN+rVV10 is usually too narrow, so it needn't be nearer the real one than the gap without."], "caution": "Some of these results are doubtful; see the notes after them.", "structure": {"cell": {"a": 13.175, "b": 6.289, "c": 6.218, "beta": 117.11}, "sites": [["Ag", "4c", 0.1188, 0, 0.8582], ["Al", "4c", 0.1205, 0.4774, 0.3822], ["Te", "2a", 0, 0.7102, 0], ["Te", "4c", 0.25, 0.7346, 0.7307], ["Se", "2b", 0, 0.27, 0.5]], "relaxed_in": "r²SCAN+rVV10", "starting_structure": "a calculated one from the Open Quantum Materials Database"}, "values": {"host_band_gap_eV": 2.07, "stable_charges": [0, -1], "transition_levels": [{"charges": "0/-1", "above_valence_band_eV": null, "below_conduction_band_eV": null}]}, "ground_state": {"method": "r²SCAN+rVV10", "program": "our DFT code", "energy_above_hull_meV_per_atom": 15, "magnetic_order": "none"}, "notes_on_the_results": {"notes": ["VASP then ran HSE06 on two of the defect's structures and on the perfect cell, with the atoms held. Those are the states that were stable in r²SCAN or might become so, and the hybrid hasn't tested any other charge. The valence-band top is the perfect cell's highest level, moved by r²SCAN's step from its k-point to the true top, and the gap of 2.1 eV is HSE06's by our DFT code. These values leave out spin–orbit coupling, which narrows the ground state's gap by 0.13 eV.", "A carrier is widely spread in the hybrid. In so small a cell its exchange with itself and the size correction then make its level too deep, so that isn't settled. In our tests such acceptors came out 0.15 to 0.35 eV deeper than measured.", "As the Fermi level rises through the gap, the defect's charge goes from 0 to −1. (0/−1) isn't settled, and came out 0.15 eV above the valence-band top and 1.92 eV below the conduction-band bottom. No positive state was found to be stable in the gap.", "Counting from the valence-band top, the study from r²SCAN+rVV10's energies, in the same gap, has (0/−1) shallow, about 0.064 eV from the valence-band top by a hydrogen-like model.", "At a charge of −1, it has 1 Se at 2.53 Å and 3 Te at 2.73 Å, where Al had 1 Se at 2.41 Å and 3 Te at 2.62 Å. At a charge of 0, with one unpaired electron and 38% of the atoms' spin on six Te, it has 1 Se at 2.53 Å and 3 Te at 2.75 Å, where Al had 1 Se at 2.41 Å and 3 Te at 2.62 Å.", "At a charge of 0 a carrier has a wide orbital, which in so small a cell gains up to 0.10 eV too much by exchange with itself, so it may be bound that much less."]}, "run_times": {"this_property": ["Our DFT code, r²SCAN single point, 2 runs (8 atoms): 12 s (48 k-points) and 15 s (180 k-points) on 4 vCPUs (AMD EPYC).", "Our DFT code, r²SCAN single point with band energies, 3 runs (8 atoms): from 7 s (48 k-points, bands at 5 k-points) to 23 s (75 k-points, bands at 4 k-points) on 4 vCPUs, summing to 46 s.", "Our DFT code, HSE06 single point with band energies (8 atoms, 50 k-points, bands at 3 k-points): 1.7 min on 16 vCPUs (AMD EPYC).", "Our DFT code, r²SCAN DFPT Γ-point phonons, permittivity and Born charges with their ground state (8 atoms, 72 k-points, 6×6×6 k-mesh for the density and further k-points of its own for the field's response): 6 s on one H100 GPU.", "pydefect, finite-size charge corrections, 8 runs: 2 to 3 s each on 4 vCPUs, summing to 18 s.", "Its runs, timed or not, include those on the perfect crystal, and the semilocal search for the defect's structures."]}}